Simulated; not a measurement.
{"formula": "RuBi4Br2", "space_group": "C2/m", "property": "Bader charges", "method": {"name": "r²SCAN+rVV10, with Bader's analysis of the density", "program": "our DFT code", "known_error": "In our tests on over 100 crystals, our DFT code's and VASP's mean charges of an element differed by 0.01 e in the median, and by about 0.3 e at most, in perchlorates, where our DFT code's match a calculation with all the electrons."}, "notes": ["Sites are numbered by element in the order of the structure's list, and are given only where an element's atoms differ by 0.05 e or more.", "A Bader charge is not an oxidation state: in a salt it's usually smaller, and in an alloy it also counts how the atoms share the space.", "Our own script averages the atoms' charges, and gives any maximum of the density on a bond between two like atoms of a non-metal or metalloid to those atoms.", "The values leave out spin–orbit coupling.", "The remaining notes are on the crystal's structure and ground state.", "A crystal with this formula and space group has been made, but this one began from another, predicted structure, and needn't have the same arrangement of atoms.", "The ground state's two gaps alone don't show whether spin–orbit coupling has inverted the bands.", "Without spin–orbit coupling, the gap in r²SCAN+rVV10 of a compound of Pb, Bi or Po can be far wider than the real one, as it is in PbTe and Bi₂Te₃."], "caution": "The crystal's structure or ground state is in some doubt; see the notes after the results.", "values": {"mean_charges_e": {"Ru": -0.58, "Bi": 0.45, "Br": -0.61}, "charges_of_unlike_sites_e": {"Bi1": 0.63, "Bi2": 0.6, "Bi3": 0.33, "Bi4": 0.24}, "mean_basin_volumes_Å3": {"Ru": 18.5, "Bi": 31.0, "Br": 38.4}}, "structure": {"cell": {"a": 15.91, "b": 6.766, "c": 10.589, "beta": 129.49}, "sites": [["Ru", "4g", 0, 0.2092, 0], ["Bi", "4i", 0.0874, 0, 0.2843], ["Bi", "4i", 0.1723, 0, 0.0632], ["Bi", "4i", 0.3366, 0, 0.7788], ["Bi", "4i", 0.444, 0, 0.1377], ["Br", "4i", 0.1035, 0, 0.7274], ["Br", "4i", 0.3252, 0, 0.4288]], "relaxed_in": "r²SCAN+rVV10", "starting_structure": "a calculated one from the Alexandria database"}, "ground_state": {"method": "r²SCAN+rVV10", "program": "our DFT code", "energy_above_hull_meV_per_atom": 0, "magnetic_order": "none"}, "notes_on_the_results": {"notes": ["The remaining notes are on the crystal's structure and ground state.", "The crystal's relaxation moved far from the starting structure."]}, "run_times": {"this_property": ["Our DFT code, r²SCAN+rVV10 single point with Bader charges (14 atoms, 96 k-points): 21 s on 16 vCPUs (Intel Xeon)."]}}